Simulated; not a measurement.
{"formula": "Na3CrNp2N6", "space_group": "C2/m", "property": "Mössbauer parameters", "of": {"nucleus": "237Np"}, "method": {"name": "r²SCAN", "program": "dft", "known_error": "In our tests its isomer shifts missed 6 measured ones by 6 mm/s on average, of a range of 92."}, "notes": ["The parameters are for atoms at rest. They are calculated with harder PAW data than usual. Velocities are for the γ ray of 59.54 keV. The coupling is eQVzz, for the ground level's tabulated quadrupole moment Q of +3886 mb (Stone, IAEA, INDC(NDS)-0833, 2021).", "The isomer shift is against NpAl₂, from the density at the nucleus by a straight line that is fitted to the measured shifts of 6 sites. So few sites, of which only one is in a metal, make the known error itself unsure. The one of Np(VI) was missed by 16 mm/s when it was left out of the fit. We haven't compared this nucleus's calculated couplings with measured ones.", "Spin–orbit coupling is left out, which can move the gradients at and beside Np. In our tests it moved some heavy elements' by next to nothing, and Bi's in Bi₂Se₃ by over half.", "The gradients are those of the magnetic state, whose order, uneven filling of the orbitals or slight distortion can give a site a gradient or an asymmetry that the structure's symmetry forbids.", "The remaining notes are on the crystal's structure and ground state.", "A partly filled 5f shell has several states in r²SCAN, and a calculation can end in one that is up to 0.1 eV per atom above the lowest, with another gap and another ranking of the magnetic orders.", "The ground state's moments on neptunium are the spins alone, without the orbital moments that spin–orbit coupling brings. The real moments on neptunium, and their order, may be quite different, or they may vanish.", "r²SCAN puts the filled 5f levels of neptunium too high and the empty ones too low, so the real gap may be much wider than r²SCAN's.", "r²SCAN can choose the wrong magnetic order, or give one to a crystal that really has none."], "caution": "The crystal's structure or ground state is in some doubt; see the notes after the results.", "structure": {"cell": {"a": 5.678, "b": 9.885, "c": 5.894, "beta": 108.32}, "sites": [["Na", "2a", 0, 0, 0], ["Na", "4g", 0, 0.3418, 0], ["Cr", "2d", 0, 0.5, 0.5], ["Np", "4h", 0, 0.1665, 0.5], ["N", "4i", 0.2298, 0, 0.6876], ["N", "8j", 0.2293, 0.3341, 0.6875]], "relaxed_in": "r²SCAN", "starting_structure": "a calculated one from the Alexandria database"}, "values": {"sites": {"Np": {"isomer_shift_mm_per_s": -49, "quadrupole_coupling_mm_per_s": null}}}, "ground_state": {"method": "r²SCAN", "program": "dft", "energy_above_hull_meV_per_atom": 40, "magnetic_order": "ferromagnetic", "kind_of_order_is_decided_in_this_method": false}, "notes_on_the_results": {"notes": ["At Np the calculation gives a quadrupole coupling eQVzz of +119.65 mm/s, from Vzz = +61.2 at 60° to its shortest bond (to N) and η = 0.06, with Vzz in 10²¹ V/m².", "No quadrupole coupling is given as a value, since the f shell may be partly filled, and this calculation can't be relied on for which of its orbitals are filled.", "No hyperfine field is given, since at Np it usually comes mostly from the 5f electrons' orbital moment, which needs spin–orbit coupling.", "The remaining notes are on the crystal's structure and ground state.", "The magnetic order is undecided, since the lowest states are too close to rank with confidence.", "The gap depends on the order: in r²SCAN and on the same k-points, another state, with opposed spins and no net moment, has a gap that is 0.09 eV wider."]}, "run_times": {"this_property": ["r²SCAN single point with electric field gradients (12 atoms, 294 k-points, spin-polarised, 800 eV cutoff): 68 s on 16 vCPUs (Intel Xeon)."]}}